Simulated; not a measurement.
{"material": "amorphous SiO₂/largely crystalline HfO₂ with an oxide layer of 50% Bi and 50% Ca", "family": "dipole layers between amorphous silica and largely crystalline hafnia", "design": {"dopant": "Ca", "codopant": "Bi", "share": 50}, "added_cations_1e14_per_cm2": {"Bi": 3.63, "Ca": 3.63}, "method": "Learned potentials made this structure. NEP89 quenched the two films, and PET-MAD relaxed them, and then, with every mass set to 25 u, melted the middle of the stack at 5000 K, held it at 3200 K for 4.5 ps, cooled it to 1400 K in 9 ps and then to 100 K, and relaxed it. r²SCAN in our DFT code at 500 eV (PAW, Γ point, dipole correction) then relaxed it for up to 12 steps, towards 0.12 eV/Å. Atoms tagged 0 stayed where the potentials put them, and those tagged 2 moved as one body. The undoped stacks' and crystalline oxides' values were calculated beforehand in our DFT code, with the same PAW files. A threshold shift is the vacuum step of a blank, which is the same stack with a layer of HfO₂, less this stack's.", "check_against_measurements": {"summary": "This method missed its check against measured shifts twice. At first, against the stack with no layer, only three of La, Al, Y, Mg and Sc had the right sign, where four were asked. The blank was brought in after that, and Ti, Ta, Sr and three lanthanides were tried, the last with Y standing in for them in the melt. Differences between layers were then 0.32 V off (root mean square), where 0.25 was allowed and predicting no change gives 0.44. Against the blank, ten of the 11 shifts were too negative, and two of the three measured as positive weren't reproduced. The most negative shift was about twice the largest reported for it, and for the four new elements with negative measured shifts, differences were no better than predicting none. So the check supports a large change's direction, and not its size. Most measured doses are unknown, and two values are inferred from abstracts. The other elements, and the gap, thickness and energy, are unchecked.", "properties": {"threshold shift": {"bar": "missed, with differences between layers 0.32 V off, where 0.25 was allowed and predicting no change gives 0.44, and two of three measured positive shifts not reproduced", "least_change_taken_as_resolved": "0.75 V"}}}, "limits": "There is no silicon channel, gate metal or fixed charge, and the layer was put at the interface by hand. The potentials have no explicit long-range electrostatics. PET-MAD's energies favour large dipoles more than r²SCAN's do, so it probably exaggerates differences between layers. The slab's free faces can set its gap. The melt's height is fixed by an assumed volume for each oxide, which the added thickness mostly repeats.", "zero_of_the_shifts": "The blank only adds HfO₂ to HfO₂, which should shift nothing, yet its vacuum step lies 0.26 ± 0.05 V from that of the stack with no layer, for an unknown cause. So the zero of these shifts is unsure by about that much, and those from the blank were mostly more negative than the measured ones.", "cells": 127, "threshold_shift_V": {"mean": -0.897, "standard_error": 0.081}, "added_thickness_angstrom": {"mean": 2.555, "standard_error": 0.023}, "slab_gap_r2SCAN_plus_HSE06_opening_eV": {"mean": 4.305, "standard_error": 0.058}, "energy_per_cation_from_crystalline_oxide_eV": {"mean": -0.522, "standard_error": 0.033}, "single_cells_shifts_V": [-0.21, 0.15, -1.53, 0.12, -1.8, 0.41, -0.69, -0.72, -2.4, -1.48, -1.09, -0.64, -1.59, -0.42, -2.62, -1.29, -2.71, -1.88, 0.22, -0.28, -0.29, -1.29, 0.42, -1.94, 0.43, -0.09, -1.96, -2.06, -1.33, -1.53, 0.56, -2.0, -1.04, 0.02, 0.21, -1.15, -1.8, 0.1, -0.47, -1.81, -0.62, -0.95, -0.59, -1.74, -1.32, -0.09, 0.89, 0.49, -1.65, -0.36, -1.13, -0.96, -1.13, 0.18, -0.92, -1.11, 0.55, 0.21, -1.94, -0.88, -0.13, -0.47, -0.22, -1.17, -1.26, 1.04, -3.08, -0.42, -2.35, -1.22, 1.33, 0.62, -1.08, -1.12, -1.68, -0.75, -2.38, -2.08, -1.89, -2.41, 1.05, -0.68, -0.92, -0.63, -0.73, 0.18, -1.59, -1.38, -0.84, -0.7, -0.74, -0.12, -1.61, -0.67, -1.64, -2.1, 0.24, -1.49, -1.76, -1.09, -2.81, -0.34, 0.4, 0.18, 0.23, -1.73, -1.31, -0.78, -1.36, -0.53, -1.68, -0.92, -0.87, -1.33, -2.1, -0.79, -2.93, -1.13, -1.17, -0.43, -1.35, -0.14, -0.57, -1.25, 0.14, -0.02, -0.82], "report": "Means over 127 cells, each ± its standard error. Learned potentials melted, quenched and relaxed them, and r²SCAN relaxed their middles further.\nLeft out: 1 because the gap was under 0.2 eV.\nThreshold shift from the blank: −0.90 ± 0.08 V. Single cells scatter by 0.92 V, with quartiles of −1.56, −0.92 and −0.22 V.\nThat is a dipole of −0.33 ± 0.03 D for each added cation, counted positive where the hafnia's side is positive.\nFrom the stack with no layer, the shift would be −0.63 ± 0.08 V. The check against measurements didn't settle which zero is better.\nFormal ionic charges on the same atoms, with no electronic screening, would give −4.04 ± 0.41 V from the blank.\nIn 4 of the cells, HSE06 at fixed atoms moves the shift by −0.01 ± 0.02 V. That isn't included.\nNo measured shift was compared for Bi.\nNo measured shift was compared for Ca.\nBi: effective coordination number 3.6, with Bi–O bonds of 2.18 Å. Of its oxygens, 46% also bind Si and 52% Hf. Its depths have a standard deviation of 1.9 Å.\nCa: effective coordination number 4.8, with Ca–O bonds of 2.34 Å. Of its oxygens, 51% also bind Si and 53% Hf. Its depths have a standard deviation of 2.3 Å.\nAgainst the stack with no layer, Si–O–Si bridges change by −2.0 ± 0.2 a cell, and oxygens on just one Si by +4.2 ± 0.4. Against the blank, whose HfO₂ itself opens about two bridges, they change by +0.0 ± 0.2 and +0.1 ± 0.4.\nThickness added to the stack with no layer: +2.55 ± 0.02 Å. The melt was held 2.58 Å taller, by an assumed 35.5 Å³ for each added cation with its oxygen, so this thickness mostly repeats an input.\nGap of the whole slab: 4.31 ± 0.06 eV, against 5.09 in the blank. It is r²SCAN's mean of 3.41 eV, plus the 0.90 eV that HSE06 adds in 4 of the cells.\nIn r²SCAN the highest filled state lies 90% on O, with 30% in the two unmelted outer layers. In r²SCAN the lowest empty state lies 45% on O, 42% on Bi, 8% on Hf, with 10% in the two unmelted outer layers. A state's shares are as our DFT code divides it among the atoms, and another division would give other shares.\nEnergy to take in a cation from Bi₂O₃ (space group 14, relaxed in r²SCAN in VASP) and CaO (space group 225, relaxed in r²SCAN in VASP): −0.52 ± 0.03 eV. It includes what the fast quench leaves in the glass.\nr²SCAN's root mean square force on the melted atoms was 0.23 eV/Å before it relaxed them. The largest force left in a cell has a median of 0.10 eV/Å, and is at most 1.77.", "run_times": ["melt and quench of 2 cells with the learned potential PET-MAD, 64 runs (162 atoms): 3,067 to 6,773 s each on 4 vCPUs (AMD EPYC, Intel Xeon).", "r²SCAN relaxation in our DFT code, 128 runs (162 atoms): 112 to 903 s each on 16 vCPUs (AMD EPYC, Intel Xeon).", "HSE06 single point in our DFT code, 4 runs (162 atoms): 463 to 796 s each on 16 vCPUs (AMD EPYC)."]}